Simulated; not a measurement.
{"material": "amorphous Si₃N₄", "defect": "Ta in place of Si", "method": "These results are calculated by density functional theory, in the hybrid HSE06 unless a key names another functional. The film is modelled by 6 periodic cells, with no surface, which were chosen from 32 for a low energy, a wide gap and few dangling bonds. First learned NEP potentials quenched them from the melt at about 20 K/ps and a chosen density, with springs against gas molecules, and the learned PET-MAD-S 1.6 annealed those. r²SCAN then aged each by keeping whichever of over 100 local disturbances lowered it, and r²SCAN+rVV10 relaxed it to zero stress. Plain r²SCAN then relaxed its atoms once more. Each site is a random Si atom of a cell. The film only relaxes about the defect, and isn't melted or annealed with it, so an impurity that was there during growth may be bonded otherwise. Our plane-wave PAW DFT code relaxed each charge at fixed volume and spin, first in r²SCAN (500 eV) from distorted starts and from the neighbouring charges' structures, and then in HSE06 (450 eV) from the best of those, at Γ. Spin–orbit coupling and zero-point motion are left out. Charged cells have Kumagai and Oba's correction, and vertical levels that of Gake et al., both in our own code, with the film's dielectric constants from perturbation theory in r²SCAN, at Γ in one to three of its cells.", "known_error": "In our tests, mostly on vacancies, H and main-group guests in oxides and nitrides, a site's thermodynamic level in HSE06 moved by 0.05 eV in VASP at the same structures (root mean square), by 0.2 in a cell four times as large, and by 0.2 with 60% more starts, which moved a mean of six sites by 0.1. Most hardly moved, and a few by 1 eV or more. Those starts moved HSE06's vertical levels by 0.4 eV, and formation energies in both HSE06 and r²SCAN by 0.2, apart from two sites in Si₃N₄. Where we compared them, HSE06's gaps of such cells lay from about 1.5 eV under measured ones (SiO₂ and AlN) to about 1 over (Nb₂O₅), so whether a level near an edge is in a real film's gap isn't settled.", "check_against_measurements": "We found no measured level of an identified defect in an amorphous nitride. In HSE06, eleven vertical levels in amorphous oxides were 0.9 eV from measured absorption, photoemission and detrapping energies (root mean square), which misses our bar of 0.6, though an absorption also has the attraction that these leave out. The error in a change was 1.2 eV, against 2.1 for predicting none. HSE06's thermodynamic levels in two silicate glasses failed against redox potentials in melts: under 80% of pairs were in order, and changes were worse than predicting none. A melt compensates each charge and these cells don't, and the errors follow the defect's charge, by about 1 eV for each unit.", "definitions": "A level is the Fermi level at which two relaxed charges are equal in energy, whatever barrier lies between them. A vertical level keeps the atoms of its first charge, and has no attraction between electron and hole. Each method's edges are its own highest filled and lowest empty levels of the same cell with nothing added. They can be tail states, and they and the film's own traps can lie on the miscoordinated atoms that a fast quench leaves. U is the level at which a charge gains an electron less that at which it loses one. It is given only at sites where every carrier is on or beside the defect, and the spin on the Ta changes in both steps with no bond between anions made or broken, so its mean needn't be the difference of the mean levels. A carrier counts as spread if under about half of it lies in a sphere of 15 atoms' volume. So small a cell can't hold a shallow, hydrogen-like state. A state with no unpaired electron is spin-restricted. Each method has its own state of each charge, which is the lowest that it found, except that one with a spread carrier has to be 0.7 eV lower to count, and one with a carrier trapped elsewhere 0.5 eV. Charges that weren't tried can be lower, as the film itself can trap further carriers. A bond is any contact within 0.45 Å of the covalent radii's sum that no third atom bridges at over 80°. Formation energies have the Fermi level at the method's own valence edge, and exchange atoms with bcc Ta and Si. They leave out what the glass itself gained, where undoing the defect shows a gain. If the Ta held all the change, its formal valence would be the charge plus 4. An atom's spin or share is that in its Voronoi cell.", "charges_tried": ["+1", "0", "−1"], "site": "3 of 6", "place_angstrom": [6.28, 8.32, 7.52], "bonds_of_the_Si_that_was_there_in_r2scan": "N at 1.69, N at 1.77, N at 1.77, N at 1.78 Å", "the_host_cells_atoms_by_number_of_bonds_in_r2scan": {"N": {"2": 2, "3": 58, "4": 4}, "Si": {"4": 46, "5": 2}}, "structure_before_relaxing_made_from_the_r2scan_host": {"lattice_angstrom": [[10.363, -0.041, -0.136], [-0.044, 10.863, -0.003], [-0.137, -0.004, 10.615]], "positions_angstrom": {"N1": [3.04, 2.51, 8.43], "N2": [-0.09, 9.05, 1.24], "N3": [1.96, 9.87, 6.26], "N4": [-0.07, 11.38, 4.75], "N5": [0.28, 3.41, 8.57], "N6": [6.81, 1.57, 6.49], "N7": [0.49, 6.35, 8.91], "N8": [5.92, 7.85, 3.99], "N9": [4.31, 0.57, 6.84], "N10": [3.05, 3.86, 4.14], "N11": [4.93, 1.54, 4.39], "N12": [10.06, 4.34, 0.41], "N13": [9.51, 6.53, 1.94], "N14": [2.11, 1.58, 4.83], "N15": [7.26, 5.48, 0.38], "N16": [8.99, 7.84, 4.51], "N17": [4.69, 0.67, 9.92], "N18": [4.78, 9.0, 10.05], "N19": [0.64, 0.8, 7.42], "N20": [9.69, 5.72, 6.24], "N21": [2.15, 7.24, 5.91], "N22": [6.83, 2.34, 9.8], "N23": [4.6, 6.34, 0.4], "N24": [0.63, 3.12, 2.92], "N25": [9.13, 1.8, 0.97], "N26": [2.05, 4.66, 6.71], "N27": [8.69, 7.51, 9.84], "N28": [7.23, 5.23, 6.66], "N29": [8.1, 3.93, 2.38], "N30": [4.66, 8.51, 6.81], "N31": [4.69, 3.41, 6.43], "N32": [3.4, 6.92, 8.5], "N33": [0.88, 5.75, 4.14], "N34": [4.54, 5.79, 5.53], "N35": [4.69, 3.61, 0.44], "N36": [1.81, 2.39, 0.62], "N37": [10.05, 8.76, 7.19], "N38": [7.55, 8.2, 1.79], "N39": [2.55, 10.18, 0.77], "N40": [6.65, 3.65, 4.76], "N41": [8.69, -0.62, 2.88], "N42": [6.31, 1.79, 1.8], "N43": [3.6, 1.41, 2.37], "N44": [8.1, 1.71, 3.92], "N45": [7.56, 7.81, 6.54], "N46": [8.73, 0.95, 8.56], "N47": [0.87, 8.62, 3.64], "N48": [9.04, 2.95, 6.47], "N49": [3.75, 7.38, 2.89], "N50": [0.96, 0.48, 2.42], "N51": [7.62, 5.99, 4.08], "N52": [3.59, 9.48, 4.52], "N53": [2.67, 10.45, 8.66], "N54": [5.63, 10.14, 2.57], "N55": [8.56, 5.0, 8.76], "N56": [6.17, 7.05, 8.76], "N57": [2.23, 7.42, 0.35], "N58": [7.39, 10.55, 0.2], "N59": [5.56, 5.2, 2.7], "N60": [2.22, 4.71, 9.71], "N61": [8.18, 10.38, 5.86], "N62": [0.71, 9.08, 9.41], "N63": [2.53, 4.99, 1.76], "N64": [6.62, 9.94, 8.14], "Si65": [9.86, 1.98, 7.73], "Si66": [3.51, 10.14, 10.1], "Si67": [7.54, 6.21, 9.46], "Si68": [3.42, 2.16, 3.93], "Si69": [7.61, 0.29, 7.33], "Si70": [-0.07, 7.1, 3.56], "Si71": [3.61, 1.02, 8.36], "Si72": [1.25, 0.56, 5.87], "Si73": [4.93, 6.43, 3.76], "Si74": [5.98, 10.22, 9.72], "Si75": [1.0, 5.84, 5.91], "Si76": [5.22, 0.94, 2.8], "Si77": [3.81, 9.92, 6.21], "Si78": [7.52, 7.58, 3.44], "Si79": [2.05, 8.69, 4.9], "Si80": [8.7, 0.21, 4.36], "Si81": [7.75, 2.52, 5.39], "Si82": [1.98, 3.71, 8.28], "Si83": [2.07, 6.41, 9.5], "Si84": [8.74, 4.54, 7.14], "Si85": [10.15, 4.77, 9.37], "Si86": [2.92, 3.82, 0.46], "Si87": [9.01, 7.86, 0.9], "Si88": [2.27, 0.89, 1.43], "Si89": [0.0, 9.91, 2.71], "Si90": [6.99, 4.6, 3.44], "Si91": [5.61, 5.08, 0.93], "Si92": [0.8, 1.6, 3.7], "Si93": [5.21, 1.77, 6.05], "Si94": [1.71, 4.5, 3.22], "Si95": [7.26, 9.9, 1.81], "Si96": [1.07, 9.98, 7.97], "Si97": [3.63, 7.11, 6.8], "Si98": [0.2, 2.86, 1.2], "Si99": [5.88, 4.57, 6.0], "Si100": [3.42, 4.32, 5.73], "Si101": [7.94, 2.22, 2.23], "Si102": [5.66, 2.2, 0.15], "Si103": [3.22, 6.58, 1.46], "Si104": [8.75, 5.05, 1.27], "Si105": [8.83, 8.81, 6.04], "Si106": [4.71, 7.31, 9.63], "Si107": [1.38, 8.93, 0.37], "Si108": [10.0, 7.84, 8.69], "Si109": [8.15, 6.4, 5.68], "Si110": [8.03, 1.26, 10.16], "Si111": [4.7, 8.87, 3.36], "Ta112": [6.28, 8.32, 7.52]}}, "gap_in_hse06_ev": 4.19, "gap_in_r2scan_ev": 3.3, "levels": [{"charges": "+1/0", "above_valence_edge_in_hse06_ev": 2.37, "below_conduction_edge_in_hse06_ev": 1.81, "above_valence_edge_in_r2scan_ev": 1.83}, {"charges": "0/−1", "above_valence_edge_in_hse06_ev": 2.64, "below_conduction_edge_in_hse06_ev": 1.55, "above_valence_edge_in_r2scan_ev": 1.98}], "vertical_levels": [{"from_charge": "+1", "to_charge": "0", "above_valence_edge_in_hse06_ev": 3.1, "below_conduction_edge_in_hse06_ev": 1.08}, {"from_charge": "0", "to_charge": "+1", "above_valence_edge_in_hse06_ev": 1.62, "below_conduction_edge_in_hse06_ev": 2.56}, {"from_charge": "−1", "to_charge": "0", "above_valence_edge_in_hse06_ev": 1.4, "below_conduction_edge_in_hse06_ev": 2.79}], "u_by_charge_in_hse06_ev": {"0": 0.27}, "states_in_hse06": [{"charge": "+1", "unpaired_electrons": 0, "lowest_of_the_charges_tried_at_fermi_levels": "below 2.37 eV", "formation_energy_in_r2scan_ev": 0.28, "correction_included_in_hse06_ev": 0.4, "bonds_of_the_added_Ta": "N at 1.86, N at 1.93, N at 1.95, N at 1.95, N at 2.83 Å", "unpaired_electrons_tried_in_either_method": [0], "starts": {"HSE06": 1, "r²SCAN": 6}, "largest_force_ev_per_angstrom": 0.018, "relaxed_positions_of_atoms_that_moved_over_0.15_angstrom": {"N30": [4.51, 8.53, 6.74], "N56": [6.14, 6.9, 8.86], "N64": [6.62, 10.17, 8.2], "Si74": [5.95, 10.36, 9.79]}}, {"charge": "0", "unpaired_electrons": 1, "carriers": "on or beside the defect", "lowest_of_the_charges_tried_at_fermi_levels": "above 2.37 eV and below 2.64 eV", "formation_energy_in_r2scan_ev": 2.11, "bonds_of_the_added_Ta": "N at 1.93, N at 1.97, N at 1.99, N at 2.02, N at 2.73 Å", "atoms_with_most_spin": [{"atom": "Ta112", "spin": 0.64}], "unpaired_electrons_tried_in_either_method": [1], "starts": {"HSE06": 2, "r²SCAN": 8}, "largest_force_ev_per_angstrom": 0.035, "relaxed_positions_of_atoms_that_moved_over_0.15_angstrom": {"N18": [4.83, 8.99, 9.91], "N30": [4.46, 8.59, 6.69], "N56": [6.17, 6.8, 8.88], "N64": [6.6, 10.22, 8.22], "Si77": [3.71, 10.01, 6.11]}}, {"charge": "−1", "unpaired_electrons": 0, "carriers": "on or beside the defect", "lowest_of_the_charges_tried_at_fermi_levels": "above 2.64 eV", "formation_energy_in_r2scan_ev": 4.09, "correction_included_in_hse06_ev": 0.0, "bonds_of_the_added_Ta": "N at 1.90, N at 1.97, N at 1.99, N at 2.10 Å", "other_minima": [{"uncorrected_energy_over_this_in_hse06_ev": 0.31, "unpaired_electrons": 2, "carriers": "some trapped elsewhere in the film"}], "unpaired_electrons_tried_in_either_method": [0, 2], "starts": {"HSE06": 2, "r²SCAN": 15}, "largest_force_ev_per_angstrom": 0.03, "relaxed_positions_of_atoms_that_moved_over_0.15_angstrom": {"N1": [3.05, 2.61, 8.59], "N9": [4.17, 0.79, 6.81], "N30": [4.36, 8.88, 6.83], "N32": [3.25, 7.18, 8.74], "N34": [4.72, 5.63, 5.23], "N45": [7.73, 7.68, 6.5], "N56": [6.12, 6.91, 8.96], "N57": [2.12, 7.4, 0.53], "Si77": [3.66, 10.18, 6.1], "Si83": [2.0, 6.48, 9.63], "Si97": [3.66, 7.34, 7.06], "Si109": [8.29, 6.32, 5.59], "Ta112": [6.1, 8.09, 7.39]}}]}